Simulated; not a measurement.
{"formula": "BaHfF6", "space_group": "Cmme", "property": "point defect", "of": {"defect": "Ba on Hf's site"}, "method": {"name": "r²SCAN supercell at one k-point, searched from several starting structures in PBEsol, corrected for its size, and set against HSE06's band edges", "program": "VASP 6.6.1, with our DFT code for the band edges and the permittivity, and pydefect 0.10.1 for the correction"}, "notes": ["Charges from +4 to −2 were calculated, in a supercell of 96 atoms whose images lie 10.9 Å apart. There, at one mean-value k-point, away from Γ, VASP relaxed 28 defect structures with PBEsol, and then, with r²SCAN, the best at each charge that the defect held. A relaxation stops, often at its first step in the second functional, once it is predicted to gain under 4 meV more in the first or 8 meV in the second, and that gain is counted. One that runs out of steps may have up to 50 meV left. The size correction (after Kumagai and Oba) uses a static permittivity of 8.2 to 13.3 by axis.", "The band edges are HSE06's, by our DFT code, 9.5 eV apart. Aligned by the mean electrostatic potential, HSE06's valence-band top lies 1.04 eV below r²SCAN's, and its conduction-band bottom 0.51 eV above r²SCAN's, whose gap is 7.98 eV with the supercell's settings. These values leave out spin–orbit coupling, which narrows the ground state's gap by 0.13 eV. Unless it is said below, a deep level stays put while those edges move, so its depth changes by that edge's shift.", "Only the nearest neighbours are listed, so longer bonds may be left out.", "The remaining notes are on the crystal's structure and ground state.", "The gap of a halide in r²SCAN is typically 25 to 35% too narrow, by our tests.", "With spin–orbit coupling a gap in r²SCAN is usually too narrow, so it needn't be nearer the real one than the gap without."], "caution": "Some of these results are doubtful; see the notes after them.", "values": {"stable_charges": null, "transition_levels": null, "formation_energy_with_fermi_level_at_valence_band_top_eV": null, "formation_energy_with_fermi_level_in_mid_gap_eV": null}, "structure": {"cell": {"a": 7.578, "b": 11.487, "c": 5.459}, "sites": [["Ba", "4g", 0, 0.25, 0.4375], ["Hf", "4a", 0.25, 0, 0], ["F", "8m", 0, 0.0656, 0.1571], ["F", "16o", 0.1922, 0.1259, 0.7525]], "relaxed_in": "r²SCAN", "starting_structure": "a calculated one from the Materials Project"}, "ground_state": {"method": "r²SCAN", "program": "our DFT code", "energy_above_hull_meV_per_atom": 9, "magnetic_order": "none"}, "notes_on_the_results": {"notes": ["The defect's levels aren't settled, since at a charge of +2 and 0 a run didn't finish or didn't settle.", "The study goes on without counting those runs of the defect, so none of the numbers below is settled. That leaves no calculated state at a charge of +2, though one there may be stable. It may lie far lower, so any formation energy below may be far too high, and any charge beyond those that were calculated is a guess. As the Fermi level rises through the gap, the defect's charge goes from 0 to −1, then −2. (0/−1) isn't settled: at a charge of 0, a state that holds its hole may be missing. (−1/−2) lies 3.40 eV above the valence-band top and 6.12 eV below the conduction-band bottom: its hole traps itself on a pair of F that were 2.61 Å apart. That comes from the closed shell's own orbital, counted from the band edge, which avoids the self-interaction that spreads such a carrier. This level moves with that edge, so HSE06's shift is no part of its depth. It isn't known whether the defect can turn positive.", "At a charge of −2, it has 8 F at 2.53 to 2.62 Å, where Hf had 8 F at 2.03 to 2.21 Å, and 6 F atoms have moved 0.5 to 0.7 Å away from the defect's site. At a charge of −1 the defect has the trapped hole. It is shared by two F, which close from 2.61 to 1.95 Å and hold 57% and 39% of its orbital.", "Formation energy, not settled: 0.39 eV with the Fermi level in mid-gap (6.26 eV or less at the valence-band top and −9.14 eV at the conduction-band bottom), under the conditions of growth that favour the defect most, with chemical potentials, counted from the elements at 0 K, of −10.90 eV for Ba and −16.02 eV for Hf, in equilibrium with F₂ gas at 1000 K and 1 bar, solid Ba₂HfF₈ (structure by analogy) and solid HfF₄ (structure by analogy). Under the conditions that favour it least, it costs 8.01 eV more. Where the energy is below zero, the defect would form until it had moved the Fermi level.", "At a charge of −1 the defect can capture an electron from the conduction-band bottom, which frees 6.12 eV. Its luminescence isn't settled, since its levels aren't, so these numbers are only for information. The atoms then move, by 6.1 amu^½ Å in mass-weighted distance, and give 2.49 eV to phonons, so the emission peaks at 3.64 eV. Of that relaxation, 0.52 eV is the correction for the cell's size, mostly for the ions' polarisation beyond it. The motion and its forces are only those within the cell. By the forces that set off that motion, the phonons' mean energy is 55 meV, and so the Huang–Rhys factor is 45. That makes the band 0.87 eV wide at half its height in the cold, and 0.98 eV at 300 K. The two states' parabolas cross 1.3 eV up, which is the classical barrier to capture without light. Any error in HSE06's gap passes into these energies.", "At a charge of 0 at least one starting structure didn't settle, or rearranged the whole cell, and is left out.", "These further numbers aren't settled. States at a charge of +3, +1 and 0 aren't counted, since this method can't put a further, loosely held hole on the same footing as the trapped first one. If they are counted, then by r²SCAN's own states, at +3, +1, 0, −1 and −2, without the trapped one, (+3/+1) lies 1.11 eV above the valence-band top, (+1/0) lies 1.17 eV above the valence-band top and (0/−1) lies 1.44 eV above the valence-band top.", "The remaining notes are on the crystal's structure and ground state.", "The crystal lies 9 meV per atom above another structure of this formula, one built by analogy with a form of BaZrF₆, in space group P2_1/c."], "on_the_method": {"known_error": "This sort of defect wasn't checked systematically, but donors' levels deeper than 0.1 eV were 0.4 eV from measured ones on average, and anion vacancies' 0.6 eV; formation energies were 0.5 eV off for Schottky and Frenkel pairs, nearly all in halides, and a like calculation of neutral oxygen vacancies was 0.8 eV off."}}, "run_times": {"this_property": ["Our DFT code, r²SCAN single point (16 atoms, 48 k-points): 10 s on 4 vCPUs (AMD EPYC).", "Our DFT code, HSE06 single point with band energies (16 atoms, 36 k-points, bands at 4 k-points): 68 s on 16 vCPUs (AMD EPYC).", "Our DFT code, r²SCAN single point with band energies (16 atoms, 90 k-points, bands at 4 k-points): 14 s on 4 vCPUs (AMD EPYC).", "Our DFT code, r²SCAN DFPT Γ-point phonons, permittivity and Born charges with their ground state (16 atoms, 48 k-points, further k-points of its own for the field's response): 31 s on 16 vCPUs (AMD EPYC).", "pydefect, finite-size charge corrections, 38 runs: 2 to 7 s each on 4 vCPUs, summing to 1.8 min.", "Its runs, timed or not, include those on the perfect crystal, and any on an element, but not those behind its hull of competing phases."]}}